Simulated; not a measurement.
{"formula": "HgCd3Se4", "space_group": "P-43m", "property": "point defect", "of": {"defect": "In on Cd's site"}, "method": {"name": "r²SCAN+rVV10 supercell at one k-point, searched from several starting structures in PBEsol, corrected for its size, and set against HSE06's band edges", "program": "VASP 6.6.1, with our DFT code for the band edges and the permittivity, and pydefect 0.10.1 for the correction"}, "notes": ["Charges from +1 to −1 were calculated, in a supercell of 48 atoms whose images lie 10.6 Å apart. There, at one mean-value k-point, away from Γ, VASP relaxed nine defect structures with PBEsol, and then, with r²SCAN+rVV10, the best at each charge that the defect held. A relaxation stops, often at its first step in the second functional, once it is predicted to gain under 4 meV more in the first or 8 meV in the second, and that gain is counted. One that runs out of steps may have up to 50 meV left. The size correction (after Kumagai and Oba) uses a static permittivity of 13.1.", "Only the nearest neighbours are listed, so longer bonds may be left out.", "The remaining notes are on the crystal's structure and ground state.", "Without spin–orbit coupling, a narrow gap in r²SCAN+rVV10 of a compound of Sb, Te, Hg or Tl can be too wide as well as too narrow.", "With spin–orbit coupling a gap in r²SCAN+rVV10 is usually too narrow, so it needn't be nearer the real one than the gap without."], "caution": "Some of these results are doubtful; see the notes after them.", "structure": {"cell": {"a": 6.112}, "sites": [["Hg", "1a", 0, 0, 0], ["Cd", "3c", 0, 0.5, 0.5], ["Se", "4e", 0.2516, 0.2516, 0.2516]], "relaxed_in": "r²SCAN+rVV10", "starting_structure": "a calculated one from the Alexandria database"}, "values": {"host_band_gap_eV": 1.07, "stable_charges": [1, 0], "transition_levels": [{"charges": "+1/0", "above_valence_band_eV": 1.06, "below_conduction_band_eV": 0.01, "kind": "shallow donor"}], "formation_energy_with_fermi_level_at_valence_band_top_eV": {"+1": -0.97, "0": 0.09}, "formation_energy_with_fermi_level_in_mid_gap_eV": -0.44, "growth_for_these_energies": {"favours_the_defect": "most", "chemical_potentials_from_elements_at_0_K_eV": {"In": -1.01, "Cd": -0.95}, "in_equilibrium_with": ["the phases into which the crystal would decompose, in its place", "elemental Hg", "solid CdSe from the Materials Project", "solid HgSe from the Materials Project", "solid CdIn₂Se₄ from the Materials Project"]}}, "ground_state": {"method": "r²SCAN+rVV10", "program": "our DFT code", "energy_above_hull_meV_per_atom": 9, "magnetic_order": "none"}, "notes_on_the_results": {"notes": ["Aligned by the mean electrostatic potential, HSE06's valence-band top lies 0.26 eV below r²SCAN+rVV10's, and its conduction-band bottom 0.26 eV above r²SCAN+rVV10's, whose gap is 0.55 eV with the supercell's settings. These values leave out spin–orbit coupling, which narrows the ground state's gap by 0.11 eV. Unless it is said below, a deep level stays put while those edges move, so its depth changes by that edge's shift.", "The level (+1/0) is shallow: no deeper state of its electron was found by a search that began in PBEsol, and a hydrogen-like model with a calculated band mass of 0.083 free-electron masses binds it by under 0.01 eV.", "At a charge of +1, it has 4 Se at 2.59 Å, where Cd had 4 Se at 2.64 Å.", "These energies put the crystal 9 meV per atom above its competing phases of other formulas, which is within the functional's error, so it is taken as level with them, which narrows the chemical potentials' range or fixes them.", "With the Fermi level at the valence-band top, the formation energy is 3.46 eV at a charge of −1. By these runs that charge is never stable, and in a larger cell the defect may not keep it.", "With the Fermi level less than 0.97 eV above the valence-band top its energy is below zero, so it would form until it had pushed the Fermi level back."], "on_the_method": {"known_error": "Twenty donors' levels were 0.15 eV from measured ones on average, but the seven deeper than 0.1 eV were 0.4 off and the worst 1.4; formation energies were 0.5 eV off for Schottky and Frenkel pairs, nearly all in halides, and a like calculation of neutral oxygen vacancies was 0.8 eV off."}}, "run_times": {"this_property": ["Our DFT code, r²SCAN single point, 2 runs (8 atoms): 7 s (54 k-points) and 10 s (256 k-points) on 4 vCPUs (AMD EPYC).", "Our DFT code, r²SCAN single point with band energies, 2 runs (8 atoms, 5×5×5 k-mesh): 6 s (bands at 2 k-points) and 14 s (bands at 36 k-points) on 4 vCPUs (AMD EPYC).", "Our DFT code, HSE06 single point (8 atoms, 5×5×5 k-mesh): 26 s on 16 vCPUs (AMD EPYC).", "Our DFT code, r²SCAN single point with band energies (8 atoms, 5×5×5 k-mesh, bands at 4 k-points): 6 s on 4 vCPUs (Intel Xeon 6975P-C).", "Our DFT code, r²SCAN DFPT Γ-point phonons, permittivity and Born charges with their ground state (8 atoms, 256 k-points, further k-points of its own for the field's response): 2.3 min on 4 vCPUs (AMD EPYC 9R45).", "pydefect, finite-size charge corrections, 12 runs: 2 to 4 s each on 4 vCPUs (Intel Xeon), summing to 37 s.", "Its runs, timed or not, include those on the perfect crystal, and any on an element, but not those behind its hull of competing phases."]}}